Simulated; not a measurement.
{"material": "amorphous Sc₀.₆La₀.₄O₁.₅ on GaN", "family": "amorphous insulators on GaN and silicon carbide", "design": {"channel": "GaN", "host": "Sc", "guest": "La", "share": 0.4, "nitrogen": 0}, "what": "one periodic stack of amorphous Sc₀.₆La₀.₄O₁.₅ and GaN(0001), with two interfaces", "formula": "Ga120La17Sc25H18N120O72", "method": "Quenched from the melt with the learned potential PET-MAD, and partly relaxed in r²SCAN with the channel's inner planes held. The barriers use this stack's line-up, HSE06 edges for the channel, and dielectric-dependent PBE0 edges for the vibrating glass. The channel is two mirrored halves, whose backs are capped with hydrogen and face each other across a gap.", "check_against_measurements": {"summary": "Barriers for holes were compared with 18 photoemission values from three groups, mostly of simple oxides on GaN. A change of insulator within one group's values was 0.63 eV off, against 1.03 eV for predicting no change, but among the metal oxides alone it was hardly better than predicting no change. Barriers for electrons failed the same check (1.6 eV off, no better than no change), and oxynitrides, the interface's own dipole and the other properties are unchecked.", "properties": {"barrier for holes": {"bar": "missed, with an error in a change of 0.63 eV, where 0.5 was allowed and predicting no change gives 1.03", "least_change_taken_as_resolved": "0.65 eV"}}, "failed": {"barrier for electrons": "an error in a change of 1.63 eV, against a bar of 0.50 and 1.60 for predicting no change"}}, "known_limit": "Against 12 measured cases on GaN and SiC, ten of this method's conduction edges were within about 0.8 eV, as often high as low. MgO's was about 3 eV too low, and that of an oxide of Al and Ti 1.5 eV too high. So a change in the barrier for electrons between insulators was no better than predicting none.", "caveats": ["By our own rule, a cell is partly crystallised if its cations' strongest Bragg peak is over half a perfect crystal's. Glassy ones have 0.15 to 0.4 of it, and some lie between.", "The hybrid's gaps of these glasses can miss those of real films by about 2 eV either way. Silica's is 9.9 eV against a measured 8.9 (Afanas'ev and Stesmans, 2000), and MgO's barriers on GaN are 2.3 eV for holes and 0.1 for electrons, against a measured 1.2 and 2.8 (Supardan and colleagues, 2019)."], "quench_ps": 13.8, "partly_crystallised": false, "strongest_bragg_peak_of_the_cations": 0.267, "barriers_ev": {"electrons": 1.942, "holes": 0.527}, "r2scan_gap_at_one_k_point_ev": 2.243, "largest_force_left_ev_angstrom": 0.059, "structure_from_learned_potential": {"lattice_angstrom": [[9.567, 5.524, 0.0], [-9.567, 5.524, 0.0], [0.0, 0.0, 46.953]], "sites_fractional": [["Ga", 0.0022, 0.4981, 0.5967], ["Ga", 0.1726, 0.832, 0.5994], ["Ga", 0.9996, 0.0009, 0.5991], ["Ga", 0.1696, 0.329, 0.5972], ["Ga", 0.3277, 0.6585, 0.5976], ["Ga", 0.3321, 0.1631, 0.5978], ["Ga", 0.5032, 0.5034, 0.5878], ["Ga", 0.6684, 0.8364, 0.6017], ["Ga", 0.5043, 0.0083, 0.5962], ["Ga", 0.6723, 0.3412, 0.5968], ["Ga", 0.8391, 0.6695, 0.5982], ["Ga", 0.8339, 0.1682, 0.5962], ["N", 0.1675, 0.6661, 0.5835], ["N", 0.3344, 0.9999, 0.5835], ["N", 0.1664, 0.1629, 0.5836], ["N", 0.3337, 0.4986, 0.5822], ["N", 0.4996, 0.8322, 0.5863], ["N", 0.5003, 0.3334, 0.5837], ["N", 0.6714, 0.6723, 0.5846], ["N", 0.8314, 0.9977, 0.5845], ["N", 0.67, 0.1735, 0.5826], ["N", 0.8383, 0.5049, 0.5831], ["N", 0.0053, 0.8361, 0.5853], ["N", 0.0042, 0.3321, 0.5834], ["Ga", 0.1666, 0.6672, 0.5423], ["Ga", 0.3328, 0.9992, 0.5423], ["Ga", 0.166, 0.1656, 0.5424], ["Ga", 0.3307, 0.4999, 0.5407], ["Ga", 0.5004, 0.833, 0.5434], ["Ga", 0.4997, 0.3304, 0.5413], ["Ga", 0.6706, 0.671, 0.5417], ["Ga", 0.8333, 0.9993, 0.5428], ["Ga", 0.6672, 0.1674, 0.5417], ["Ga", 0.8344, 0.5009, 0.542], ["Ga", 0.0018, 0.8345, 0.5432], ["Ga", 0.0005, 0.3332, 0.5421], ["N", 0.0, 0.5, 0.5286], ["N", 0.1667, 0.8333, 0.5286], ["N", 0.0, 0.0, 0.5286], ["N", 0.1667, 0.3333, 0.5286], ["N", 0.3333, 0.6667, 0.5286], ["N", 0.3333, 0.1667, 0.5286], ["N", 0.5, 0.5, 0.5286], ["N", 0.6667, 0.8333, 0.5286], ["N", 0.5, 0.0, 0.5286], ["N", 0.6667, 0.3333, 0.5286], ["N", 0.8333, 0.6667, 0.5286], ["N", 0.8333, 0.1667, 0.5286], ["Ga", 0.0, 0.5, 0.4869], ["Ga", 0.1667, 0.8333, 0.4869], ["Ga", 0.0, 0.0, 0.4869], ["Ga", 0.1667, 0.3333, 0.4869], ["Ga", 0.3333, 0.6667, 0.4869], ["Ga", 0.3333, 0.1667, 0.4869], ["Ga", 0.5, 0.5, 0.4869], ["Ga", 0.6667, 0.8333, 0.4869], ["Ga", 0.5, 0.0, 0.4869], ["Ga", 0.6667, 0.3333, 0.4869], ["Ga", 0.8333, 0.6667, 0.4869], ["Ga", 0.8333, 0.1667, 0.4869], ["N", 0.1667, 0.6667, 0.4733], ["N", 0.3333, 1.0, 0.4733], ["N", 0.1667, 0.1667, 0.4733], ["N", 0.3333, 0.5, 0.4733], ["N", 0.5, 0.8333, 0.4733], ["N", 0.5, 0.3333, 0.4733], ["N", 0.6667, 0.6667, 0.4733], ["N", 0.8333, 1.0, 0.4733], ["N", 0.6667, 0.1667, 0.4733], ["N", 0.8333, 0.5, 0.4733], ["N", 0.0, 0.8333, 0.4733], ["N", 1.0, 0.3333, 0.4733], ["Ga", 0.1667, 0.6667, 0.4316], ["Ga", 0.3333, 1.0, 0.4316], ["Ga", 0.1667, 0.1667, 0.4316], ["Ga", 0.3333, 0.5, 0.4316], ["Ga", 0.5, 0.8333, 0.4316], ["Ga", 0.5, 0.3333, 0.4316], ["Ga", 0.6667, 0.6667, 0.4316], ["Ga", 0.8333, 1.0, 0.4316], ["Ga", 0.6667, 0.1667, 0.4316], ["Ga", 0.8333, 0.5, 0.4316], ["Ga", 0.0, 0.8333, 0.4316], ["Ga", 1.0, 0.3333, 0.4316], ["N", 0.0, 0.5, 0.418], ["N", 0.1667, 0.8333, 0.418], ["N", 0.0, 0.0, 0.418], ["N", 0.1667, 0.3333, 0.418], ["N", 0.3333, 0.6667, 0.418], ["N", 0.3333, 0.1667, 0.418], ["N", 0.5, 0.5, 0.418], ["N", 0.6667, 0.8333, 0.418], ["N", 0.5, 0.0, 0.418], ["N", 0.6667, 0.3333, 0.418], ["N", 0.8333, 0.6667, 0.418], ["N", 0.8333, 0.1667, 0.418], ["Ga", 0.0, 0.5, 0.3763], ["Ga", 0.1667, 0.8333, 0.3763], ["Ga", 0.0, 0.0, 0.3763], ["Ga", 0.1667, 0.3333, 0.3763], ["Ga", 0.3333, 0.6667, 0.3763], ["Ga", 0.3333, 0.1667, 0.3763], ["Ga", 0.5, 0.5, 0.3763], ["Ga", 0.6667, 0.8333, 0.3763], ["Ga", 0.5, 0.0, 0.3763], ["Ga", 0.6667, 0.3333, 0.3763], ["Ga", 0.8333, 0.6667, 0.3763], ["Ga", 0.8333, 0.1667, 0.3763], ["N", 0.1667, 0.6667, 0.3627], ["N", 0.3333, 1.0, 0.3627], ["N", 0.1667, 0.1667, 0.3627], ["N", 0.3333, 0.5, 0.3627], ["N", 0.5, 0.8333, 0.3627], ["N", 0.5, 0.3333, 0.3627], ["N", 0.6667, 0.6667, 0.3627], ["N", 0.8333, 1.0, 0.3627], ["N", 0.6667, 0.1667, 0.3627], ["N", 0.8333, 0.5, 0.3627], ["N", 0.0, 0.8333, 0.3627], ["N", 1.0, 0.3333, 0.3627], ["H", 0.3333, 1.0, 0.341], ["H", 0.1667, 0.1667, 0.341], ["H", 0.3333, 0.5, 0.341], ["H", 0.5, 0.8333, 0.341], ["H", 0.6667, 0.6667, 0.341], ["H", 0.6667, 0.1667, 0.341], ["H", 0.8333, 0.5, 0.341], ["H", 0.0, 0.8333, 0.341], ["H", 1.0, 0.3333, 0.341], ["Ga", 0.9987, 0.501, 0.9987], ["Ga", 0.1691, 0.8386, 0.9984], ["Ga", 0.0026, 0.0047, 0.9995], ["Ga", 0.1658, 0.3354, 0.0006], ["Ga", 0.3345, 0.6688, 0.0078], ["Ga", 0.3349, 0.1689, 0.0006], ["Ga", 0.5004, 0.5022, 0.0019], ["Ga", 0.6714, 0.8348, 0.9989], ["Ga", 0.5011, 0.0046, 0.9985], ["Ga", 0.6666, 0.3351, 0.9991], ["Ga", 0.8402, 0.6705, 0.0007], ["Ga", 0.8337, 0.1691, 0.0002], ["N", 0.1665, 0.6698, 0.0128], ["N", 0.3351, 0.0017, 0.013], ["N", 0.1697, 0.1708, 0.0142], ["N", 0.3326, 0.5014, 0.015], ["N", 0.503, 0.8372, 0.0128], ["N", 0.5011, 0.3352, 0.0139], ["N", 0.6698, 0.6689, 0.0135], ["N", 0.8345, 0.002, 0.0134], ["N", 0.6659, 0.1677, 0.0134], ["N", 0.8333, 0.5004, 0.0137], ["N", 0.0052, 0.839, 0.0136], ["N", 0.0002, 0.3369, 0.0136], ["Ga", 0.1641, 0.6669, 0.0557], ["Ga", 0.3336, 0.0001, 0.055], ["Ga", 0.167, 0.1667, 0.0554], ["Ga", 0.333, 0.4982, 0.0568], ["Ga", 0.5029, 0.8363, 0.0558], ["Ga", 0.5006, 0.3329, 0.0554], ["Ga", 0.6678, 0.6675, 0.0552], ["Ga", 0.8341, 0.0005, 0.0551], ["Ga", 0.6668, 0.1672, 0.055], ["Ga", 0.8329, 0.4995, 0.0551], ["Ga", 0.0009, 0.8346, 0.0551], ["Ga", 0.9998, 0.3338, 0.0552], ["N", 0.0, 0.5, 0.0689], ["N", 0.1667, 0.8333, 0.0689], ["N", 0.0, 0.0, 0.0689], ["N", 0.1667, 0.3333, 0.0689], ["N", 0.3333, 0.6667, 0.0689], ["N", 0.3333, 0.1667, 0.0689], ["N", 0.5, 0.5, 0.0689], ["N", 0.6667, 0.8333, 0.0689], ["N", 0.5, 0.0, 0.0689], ["N", 0.6667, 0.3333, 0.0689], ["N", 0.8333, 0.6667, 0.0689], ["N", 0.8333, 0.1667, 0.0689], ["Ga", 0.0, 0.5, 0.1106], ["Ga", 0.1667, 0.8333, 0.1106], ["Ga", 0.0, 0.0, 0.1106], ["Ga", 0.1667, 0.3333, 0.1106], ["Ga", 0.3333, 0.6667, 0.1106], ["Ga", 0.3333, 0.1667, 0.1106], ["Ga", 0.5, 0.5, 0.1106], ["Ga", 0.6667, 0.8333, 0.1106], ["Ga", 0.5, 0.0, 0.1106], ["Ga", 0.6667, 0.3333, 0.1106], ["Ga", 0.8333, 0.6667, 0.1106], ["Ga", 0.8333, 0.1667, 0.1106], ["N", 0.1667, 0.6667, 0.1243], ["N", 0.3333, 1.0, 0.1243], ["N", 0.1667, 0.1667, 0.1243], ["N", 0.3333, 0.5, 0.1243], ["N", 0.5, 0.8333, 0.1243], ["N", 0.5, 0.3333, 0.1243], ["N", 0.6667, 0.6667, 0.1243], ["N", 0.8333, 1.0, 0.1243], ["N", 0.6667, 0.1667, 0.1243], ["N", 0.8333, 0.5, 0.1243], ["N", 0.0, 0.8333, 0.1243], ["N", 1.0, 0.3333, 0.1243], ["Ga", 0.1667, 0.6667, 0.1659], ["Ga", 0.3333, 1.0, 0.1659], ["Ga", 0.1667, 0.1667, 0.1659], ["Ga", 0.3333, 0.5, 0.1659], ["Ga", 0.5, 0.8333, 0.1659], ["Ga", 0.5, 0.3333, 0.1659], ["Ga", 0.6667, 0.6667, 0.1659], ["Ga", 0.8333, 1.0, 0.1659], ["Ga", 0.6667, 0.1667, 0.1659], ["Ga", 0.8333, 0.5, 0.1659], ["Ga", 0.0, 0.8333, 0.1659], ["Ga", 1.0, 0.3333, 0.1659], ["N", 0.0, 0.5, 0.1796], ["N", 0.1667, 0.8333, 0.1796], ["N", 0.0, 0.0, 0.1796], ["N", 0.1667, 0.3333, 0.1796], ["N", 0.3333, 0.6667, 0.1796], ["N", 0.3333, 0.1667, 0.1796], ["N", 0.5, 0.5, 0.1796], ["N", 0.6667, 0.8333, 0.1796], ["N", 0.5, 0.0, 0.1796], ["N", 0.6667, 0.3333, 0.1796], ["N", 0.8333, 0.6667, 0.1796], ["N", 0.8333, 0.1667, 0.1796], ["Ga", 0.0, 0.5, 0.2213], ["Ga", 0.1667, 0.8333, 0.2213], ["Ga", 0.0, 0.0, 0.2213], ["Ga", 0.1667, 0.3333, 0.2213], ["Ga", 0.3333, 0.6667, 0.2213], ["Ga", 0.3333, 0.1667, 0.2213], ["Ga", 0.5, 0.5, 0.2213], ["Ga", 0.6667, 0.8333, 0.2213], ["Ga", 0.5, 0.0, 0.2213], ["Ga", 0.6667, 0.3333, 0.2213], ["Ga", 0.8333, 0.6667, 0.2213], ["Ga", 0.8333, 0.1667, 0.2213], ["N", 0.1667, 0.6667, 0.2349], ["N", 0.3333, 1.0, 0.2349], ["N", 0.1667, 0.1667, 0.2349], ["N", 0.3333, 0.5, 0.2349], ["N", 0.5, 0.8333, 0.2349], ["N", 0.5, 0.3333, 0.2349], ["N", 0.6667, 0.6667, 0.2349], ["N", 0.8333, 1.0, 0.2349], ["N", 0.6667, 0.1667, 0.2349], ["N", 0.8333, 0.5, 0.2349], ["N", 0.0, 0.8333, 0.2349], ["N", 1.0, 0.3333, 0.2349], ["H", 0.3333, 1.0, 0.2566], ["H", 0.1667, 0.1667, 0.2566], ["H", 0.3333, 0.5, 0.2566], ["H", 0.5, 0.8333, 0.2566], ["H", 0.6667, 0.6667, 0.2566], ["H", 0.6667, 0.1667, 0.2566], ["H", 0.8333, 0.5, 0.2566], ["H", 0.0, 0.8333, 0.2566], ["H", 1.0, 0.3333, 0.2566], ["O", 0.0112, 0.25, 0.6805], ["O", 0.8457, 0.519, 0.9121], ["La", 0.3311, 0.3042, 0.8709], ["O", 0.8605, 0.6851, 0.9619], ["O", 0.9869, 0.457, 0.7993], ["La", 0.6823, 0.4563, 0.7215], ["O", 0.4801, 0.5016, 0.963], ["La", 0.4261, 0.8824, 0.8017], ["O", 0.5773, 0.3362, 0.7868], ["O", 0.6106, 0.1201, 0.8086], ["O", 0.9534, 0.2815, 0.8537], ["O", 0.5454, 0.2022, 0.7266], ["O", 0.959, 0.928, 0.7783], ["O", 0.003, 0.4875, 0.6356], ["La", 0.1716, 0.9916, 0.665], ["O", 0.5051, 0.8488, 0.9124], ["O", 0.2166, 0.1554, 0.7498], ["O", 0.8172, 0.1652, 0.6351], ["O", 0.2024, 0.8374, 0.6383], ["O", 0.5572, 0.7617, 0.8137], ["Sc", 0.9037, 0.3143, 0.704], ["O", 0.9904, 0.5126, 0.9599], ["Sc", 0.3336, 0.3333, 0.9422], ["O", 0.1375, 0.8932, 0.7177], ["O", 0.0144, 0.8542, 0.9098], ["Sc", 0.6774, 0.1993, 0.655], ["La", 0.6732, 0.6327, 0.9358], ["O", 0.384, 0.9717, 0.6944], ["La", 0.0988, 0.5032, 0.8763], ["La", 0.5615, 0.5453, 0.7925], ["O", 0.1724, 0.341, 0.9615], ["Sc", 0.8135, 0.1591, 0.8832], ["O", 0.712, 0.7168, 0.8883], ["O", 0.334, 0.0193, 0.9113], ["O", 0.8576, 0.9117, 0.6935], ["La", 0.4093, 0.3811, 0.66], ["O", 0.631, 0.0114, 0.7547], ["Sc", 0.3295, 0.0794, 0.7267], ["O", 0.8346, 0.1747, 0.9607], ["O", 0.3608, 0.8213, 0.8487], ["O", 0.3419, 0.173, 0.9603], ["Sc", 0.885, 0.9085, 0.887], ["Sc", 0.848, 0.2759, 0.8195], ["O", 0.5281, 0.421, 0.8428], ["O", 0.6601, 0.3254, 0.9596], ["Sc", 0.1586, 0.0086, 0.9352], ["Sc", 0.8754, 0.0643, 0.6639], ["O", 0.3082, 0.2152, 0.6961], ["La", 0.7612, 0.5428, 0.8651], ["La", 0.9066, 0.8153, 0.7333], ["O", 0.3083, 0.6217, 0.6363], ["O", 0.176, 0.1894, 0.9144], ["La", 0.205, 0.0581, 0.7935], ["Sc", 0.5475, 0.2537, 0.8265], ["La", 0.1828, 0.8738, 0.863], ["Sc", 0.3409, 0.8583, 0.9284], ["O", 0.3127, 0.5056, 0.8739], ["Sc", 0.5117, 0.1892, 0.9311], ["Sc", 0.5592, 0.0007, 0.715], ["Sc", 0.377, 0.618, 0.7224], ["Sc", 0.2387, 0.3126, 0.7254], ["La", 0.4192, 0.8299, 0.6586], ["O", 0.9693, 0.3213, 0.9105], ["Sc", 0.1423, 0.4497, 0.6596], ["O", 0.7725, 0.663, 0.8198], ["O", 0.0606, 0.3154, 0.7385], ["Sc", 0.0092, 0.1908, 0.9376], ["O", 0.768, 0.3634, 0.6858], ["O", 0.972, 0.6144, 0.7494], ["O", 0.9926, 0.0065, 0.6386], ["O", 0.0047, 0.64, 0.8522], ["O", 0.7354, 0.3355, 0.8458], ["O", 0.3352, 0.1687, 0.6366], ["La", 0.8731, 0.1028, 0.7539], ["O", 0.4796, 0.3483, 0.9118], ["O", 0.8379, 0.6683, 0.6374], ["O", 0.206, 0.3427, 0.6353], ["O", 0.7153, 0.6269, 0.7553], ["O", 0.5002, 0.0024, 0.9585], ["O", 0.7308, 0.1055, 0.6907], ["O", 0.8479, 0.0378, 0.9128], ["O", 0.6091, 0.5557, 0.6847], ["O", 0.7478, 0.9715, 0.8619], ["O", 0.1807, 0.8506, 0.8093], ["O", 0.2215, 0.6355, 0.7408], ["Sc", 0.6656, 0.9875, 0.9376], ["O", 0.0464, 0.5204, 0.691], ["La", 0.8128, 0.9063, 0.8192], ["Sc", 0.099, 0.6906, 0.7161], ["O", 0.2935, 0.4747, 0.6914], ["O", 0.8944, 0.6606, 0.6946], ["O", 0.8832, 0.1339, 0.7987], ["O", 0.34, 0.1301, 0.839], ["O", 0.6843, 0.3648, 0.6356], ["Sc", 0.0311, 0.4654, 0.7587], ["La", 0.9644, 0.6636, 0.8013], ["La", 0.5066, 0.7489, 0.8675], ["O", 0.1749, 0.7052, 0.9076], ["O", 0.0266, 0.0353, 0.961], ["O", 0.5221, 0.0362, 0.635], ["O", 0.6754, 0.174, 0.9123], ["O", 0.8253, 0.3052, 0.7469], ["O", 0.6691, 0.8288, 0.6415], ["Sc", 0.6004, 0.182, 0.7664], ["O", 0.9975, 0.9383, 0.8516], ["Sc", 0.0069, 0.6767, 0.9342], ["O", 0.5013, 0.8017, 0.7046], ["Sc", 0.8808, 0.5316, 0.66], ["Sc", 0.8347, 0.3541, 0.9362], ["Sc", 0.7536, 0.736, 0.6672], ["O", 0.6698, 0.8323, 0.9599], ["O", 0.178, 0.8447, 0.9585], ["O", 0.38, 0.0328, 0.7679], ["O", 0.3938, 0.4777, 0.7468]]}, "structure_after_r2scan": {"lattice_angstrom": [[9.567, 5.524, 0.0], [-9.567, 5.524, 0.0], [0.0, 0.0, 46.953]], "sites_fractional": [["Ga", 0.0003, 0.4956, 0.5971], ["Ga", 0.1711, 0.8289, 0.5992], ["Ga", 0.9983, 0.9986, 0.5995], ["Ga", 0.1672, 0.3263, 0.5975], ["Ga", 0.3255, 0.6551, 0.5981], ["Ga", 0.3304, 0.1604, 0.5982], ["Ga", 0.5018, 0.5006, 0.5885], ["Ga", 0.667, 0.8333, 0.6017], ["Ga", 0.5017, 0.0037, 0.5964], ["Ga", 0.6709, 0.3371, 0.5968], ["Ga", 0.8377, 0.6663, 0.5983], ["Ga", 0.8321, 0.1654, 0.597], ["N", 0.1659, 0.6627, 0.5835], ["N", 0.3332, 0.9978, 0.5834], ["N", 0.1652, 0.161, 0.5837], ["N", 0.3324, 0.4958, 0.5825], ["N", 0.4977, 0.8284, 0.5861], ["N", 0.4992, 0.3308, 0.5838], ["N", 0.6702, 0.6695, 0.5846], ["N", 0.8304, 0.9957, 0.5847], ["N", 0.6681, 0.1694, 0.5828], ["N", 0.8366, 0.5018, 0.5832], ["N", 0.0039, 0.8337, 0.5853], ["N", 0.002, 0.3295, 0.5837], ["Ga", 0.1663, 0.6668, 0.5425], ["Ga", 0.3327, 0.9991, 0.5425], ["Ga", 0.1659, 0.1653, 0.5427], ["Ga", 0.3307, 0.4996, 0.5411], ["Ga", 0.5001, 0.8325, 0.5436], ["Ga", 0.4996, 0.3302, 0.5416], ["Ga", 0.6703, 0.6706, 0.542], ["Ga", 0.8333, 0.9993, 0.5432], ["Ga", 0.6671, 0.1669, 0.542], ["Ga", 0.8344, 0.5007, 0.5422], ["Ga", 0.0017, 0.8344, 0.5434], ["Ga", 0.0, 0.3328, 0.5425], ["N", 0.0, 0.5, 0.5286], ["N", 0.1667, 0.8333, 0.5286], ["N", 0.0, 0.0, 0.5286], ["N", 0.1667, 0.3333, 0.5286], ["N", 0.3333, 0.6667, 0.5286], ["N", 0.3333, 0.1667, 0.5286], ["N", 0.5, 0.5, 0.5286], ["N", 0.6667, 0.8333, 0.5286], ["N", 0.5, 0.0, 0.5286], ["N", 0.6667, 0.3333, 0.5286], ["N", 0.8333, 0.6667, 0.5286], ["N", 0.8333, 0.1667, 0.5286], ["Ga", 0.0, 0.5, 0.4869], ["Ga", 0.1667, 0.8333, 0.4869], ["Ga", 0.0, 0.0, 0.4869], ["Ga", 0.1667, 0.3333, 0.4869], ["Ga", 0.3333, 0.6667, 0.4869], ["Ga", 0.3333, 0.1667, 0.4869], ["Ga", 0.5, 0.5, 0.4869], ["Ga", 0.6667, 0.8333, 0.4869], ["Ga", 0.5, 0.0, 0.4869], ["Ga", 0.6667, 0.3333, 0.4869], ["Ga", 0.8333, 0.6667, 0.4869], ["Ga", 0.8333, 0.1667, 0.4869], ["N", 0.1667, 0.6667, 0.4733], ["N", 0.3333, 1.0, 0.4733], ["N", 0.1667, 0.1667, 0.4733], ["N", 0.3333, 0.5, 0.4733], ["N", 0.5, 0.8333, 0.4733], ["N", 0.5, 0.3333, 0.4733], ["N", 0.6667, 0.6667, 0.4733], ["N", 0.8333, 1.0, 0.4733], ["N", 0.6667, 0.1667, 0.4733], ["N", 0.8333, 0.5, 0.4733], ["N", 0.0, 0.8333, 0.4733], ["N", 1.0, 0.3333, 0.4733], ["Ga", 0.1667, 0.6667, 0.4316], ["Ga", 0.3333, 1.0, 0.4316], ["Ga", 0.1667, 0.1667, 0.4316], ["Ga", 0.3333, 0.5, 0.4316], ["Ga", 0.5, 0.8333, 0.4316], ["Ga", 0.5, 0.3333, 0.4316], ["Ga", 0.6667, 0.6667, 0.4316], ["Ga", 0.8333, 1.0, 0.4316], ["Ga", 0.6667, 0.1667, 0.4316], ["Ga", 0.8333, 0.5, 0.4316], ["Ga", 0.0, 0.8333, 0.4316], ["Ga", 1.0, 0.3333, 0.4316], ["N", 0.0, 0.5, 0.418], ["N", 0.1667, 0.8333, 0.418], ["N", 0.0, 0.0, 0.418], ["N", 0.1667, 0.3333, 0.418], ["N", 0.3333, 0.6667, 0.418], ["N", 0.3333, 0.1667, 0.418], ["N", 0.5, 0.5, 0.418], ["N", 0.6667, 0.8333, 0.418], ["N", 0.5, 0.0, 0.418], ["N", 0.6667, 0.3333, 0.418], ["N", 0.8333, 0.6667, 0.418], ["N", 0.8333, 0.1667, 0.418], ["Ga", 0.0, 0.5, 0.3763], ["Ga", 0.1667, 0.8333, 0.3763], ["Ga", 0.0, 0.0, 0.3763], ["Ga", 0.1667, 0.3333, 0.3763], ["Ga", 0.3333, 0.6667, 0.3763], ["Ga", 0.3333, 0.1667, 0.3763], ["Ga", 0.5, 0.5, 0.3763], ["Ga", 0.6667, 0.8333, 0.3763], ["Ga", 0.5, 0.0, 0.3763], ["Ga", 0.6667, 0.3333, 0.3763], ["Ga", 0.8333, 0.6667, 0.3763], ["Ga", 0.8333, 0.1667, 0.3763], ["N", 0.1667, 0.6667, 0.3627], ["N", 0.3333, 1.0, 0.3627], ["N", 0.1667, 0.1667, 0.3627], ["N", 0.3333, 0.5, 0.3627], ["N", 0.5, 0.8333, 0.3627], ["N", 0.5, 0.3333, 0.3627], ["N", 0.6667, 0.6667, 0.3627], ["N", 0.8333, 1.0, 0.3627], ["N", 0.6667, 0.1667, 0.3627], ["N", 0.8333, 0.5, 0.3627], ["N", 0.0, 0.8333, 0.3627], ["N", 1.0, 0.3333, 0.3627], ["H", 0.3333, 1.0, 0.341], ["H", 0.1667, 0.1667, 0.341], ["H", 0.3333, 0.5, 0.341], ["H", 0.5, 0.8333, 0.341], ["H", 0.6667, 0.6667, 0.341], ["H", 0.6667, 0.1667, 0.341], ["H", 0.8333, 0.5, 0.341], ["H", 0.0, 0.8333, 0.341], ["H", 1.0, 0.3333, 0.341], ["Ga", 0.9965, 0.5001, 0.9985], ["Ga", 0.1667, 0.8376, 0.9983], ["Ga", 0.0006, 0.0036, 0.9995], ["Ga", 0.1634, 0.3342, 0.0004], ["Ga", 0.333, 0.6679, 0.0076], ["Ga", 0.3326, 0.1683, 0.0002], ["Ga", 0.4978, 0.5009, 0.0015], ["Ga", 0.6691, 0.8356, 0.0001], ["Ga", 0.4982, 0.004, 0.9985], ["Ga", 0.6644, 0.334, 0.9988], ["Ga", 0.8373, 0.6685, 0.0003], ["Ga", 0.8315, 0.1684, 0.0003], ["N", 0.1649, 0.669, 0.0128], ["N", 0.3325, 0.0011, 0.0132], ["N", 0.168, 0.17, 0.0142], ["N", 0.3308, 0.5005, 0.0149], ["N", 0.5004, 0.8371, 0.0134], ["N", 0.4992, 0.3345, 0.0138], ["N", 0.6675, 0.6678, 0.0135], ["N", 0.8337, 0.0023, 0.0139], ["N", 0.6637, 0.1669, 0.0135], ["N", 0.8312, 0.4992, 0.0137], ["N", 0.0026, 0.8372, 0.0135], ["N", 0.9986, 0.3363, 0.0137], ["Ga", 0.1638, 0.6669, 0.0555], ["Ga", 0.3332, 0.0002, 0.0548], ["Ga", 0.1668, 0.1667, 0.0552], ["Ga", 0.3327, 0.498, 0.0565], ["Ga", 0.5023, 0.8363, 0.0558], ["Ga", 0.5003, 0.3328, 0.0551], ["Ga", 0.6675, 0.667, 0.0551], ["Ga", 0.8343, 0.0009, 0.0551], ["Ga", 0.6664, 0.1671, 0.0548], ["Ga", 0.8324, 0.4993, 0.0549], ["Ga", 0.0004, 0.8343, 0.0549], ["Ga", 0.9996, 0.3337, 0.055], ["N", 0.0, 0.5, 0.0689], ["N", 0.1667, 0.8333, 0.0689], ["N", 0.0, 0.0, 0.0689], ["N", 0.1667, 0.3333, 0.0689], ["N", 0.3333, 0.6667, 0.0689], ["N", 0.3333, 0.1667, 0.0689], ["N", 0.5, 0.5, 0.0689], ["N", 0.6667, 0.8333, 0.0689], ["N", 0.5, 0.0, 0.0689], ["N", 0.6667, 0.3333, 0.0689], ["N", 0.8333, 0.6667, 0.0689], ["N", 0.8333, 0.1667, 0.0689], ["Ga", 0.0, 0.5, 0.1106], ["Ga", 0.1667, 0.8333, 0.1106], ["Ga", 0.0, 0.0, 0.1106], ["Ga", 0.1667, 0.3333, 0.1106], ["Ga", 0.3333, 0.6667, 0.1106], ["Ga", 0.3333, 0.1667, 0.1106], ["Ga", 0.5, 0.5, 0.1106], ["Ga", 0.6667, 0.8333, 0.1106], ["Ga", 0.5, 0.0, 0.1106], ["Ga", 0.6667, 0.3333, 0.1106], ["Ga", 0.8333, 0.6667, 0.1106], ["Ga", 0.8333, 0.1667, 0.1106], ["N", 0.1667, 0.6667, 0.1243], ["N", 0.3333, 1.0, 0.1243], ["N", 0.1667, 0.1667, 0.1243], ["N", 0.3333, 0.5, 0.1243], ["N", 0.5, 0.8333, 0.1243], ["N", 0.5, 0.3333, 0.1243], ["N", 0.6667, 0.6667, 0.1243], ["N", 0.8333, 1.0, 0.1243], ["N", 0.6667, 0.1667, 0.1243], ["N", 0.8333, 0.5, 0.1243], ["N", 0.0, 0.8333, 0.1243], ["N", 1.0, 0.3333, 0.1243], ["Ga", 0.1667, 0.6667, 0.1659], ["Ga", 0.3333, 1.0, 0.1659], ["Ga", 0.1667, 0.1667, 0.1659], ["Ga", 0.3333, 0.5, 0.1659], ["Ga", 0.5, 0.8333, 0.1659], ["Ga", 0.5, 0.3333, 0.1659], ["Ga", 0.6667, 0.6667, 0.1659], ["Ga", 0.8333, 1.0, 0.1659], ["Ga", 0.6667, 0.1667, 0.1659], ["Ga", 0.8333, 0.5, 0.1659], ["Ga", 0.0, 0.8333, 0.1659], ["Ga", 1.0, 0.3333, 0.1659], ["N", 0.0, 0.5, 0.1796], ["N", 0.1667, 0.8333, 0.1796], ["N", 0.0, 0.0, 0.1796], ["N", 0.1667, 0.3333, 0.1796], ["N", 0.3333, 0.6667, 0.1796], ["N", 0.3333, 0.1667, 0.1796], ["N", 0.5, 0.5, 0.1796], ["N", 0.6667, 0.8333, 0.1796], ["N", 0.5, 0.0, 0.1796], ["N", 0.6667, 0.3333, 0.1796], ["N", 0.8333, 0.6667, 0.1796], ["N", 0.8333, 0.1667, 0.1796], ["Ga", 0.0, 0.5, 0.2213], ["Ga", 0.1667, 0.8333, 0.2213], ["Ga", 0.0, 0.0, 0.2213], ["Ga", 0.1667, 0.3333, 0.2213], ["Ga", 0.3333, 0.6667, 0.2213], ["Ga", 0.3333, 0.1667, 0.2213], ["Ga", 0.5, 0.5, 0.2213], ["Ga", 0.6667, 0.8333, 0.2213], ["Ga", 0.5, 0.0, 0.2213], ["Ga", 0.6667, 0.3333, 0.2213], ["Ga", 0.8333, 0.6667, 0.2213], ["Ga", 0.8333, 0.1667, 0.2213], ["N", 0.1667, 0.6667, 0.2349], ["N", 0.3333, 1.0, 0.2349], ["N", 0.1667, 0.1667, 0.2349], ["N", 0.3333, 0.5, 0.2349], ["N", 0.5, 0.8333, 0.2349], ["N", 0.5, 0.3333, 0.2349], ["N", 0.6667, 0.6667, 0.2349], ["N", 0.8333, 1.0, 0.2349], ["N", 0.6667, 0.1667, 0.2349], ["N", 0.8333, 0.5, 0.2349], ["N", 0.0, 0.8333, 0.2349], ["N", 1.0, 0.3333, 0.2349], ["H", 0.3333, 1.0, 0.2566], ["H", 0.1667, 0.1667, 0.2566], ["H", 0.3333, 0.5, 0.2566], ["H", 0.5, 0.8333, 0.2566], ["H", 0.6667, 0.6667, 0.2566], ["H", 0.6667, 0.1667, 0.2566], ["H", 0.8333, 0.5, 0.2566], ["H", 0.0, 0.8333, 0.2566], ["H", 1.0, 0.3333, 0.2566], ["O", 0.0026, 0.2396, 0.6811], ["O", 0.8515, 0.5107, 0.9105], ["La", 0.315, 0.3027, 0.8706], ["O", 0.8497, 0.6773, 0.9616], ["O", 0.9604, 0.443, 0.7999], ["La", 0.6808, 0.4512, 0.7232], ["O", 0.4737, 0.4997, 0.9629], ["La", 0.4134, 0.8813, 0.8014], ["O", 0.5674, 0.3373, 0.7862], ["O", 0.5933, 0.119, 0.809], ["O", 0.9336, 0.2756, 0.8545], ["O", 0.5284, 0.1928, 0.7268], ["O", 0.939, 0.9204, 0.7794], ["O", 0.9972, 0.4816, 0.6358], ["La", 0.1672, 0.9791, 0.6653], ["O", 0.4964, 0.8413, 0.9138], ["O", 0.1878, 0.137, 0.7493], ["O", 0.8115, 0.1584, 0.6356], ["O", 0.1993, 0.8298, 0.6378], ["O", 0.5398, 0.753, 0.814], ["Sc", 0.8903, 0.2986, 0.7046], ["O", 0.9854, 0.5101, 0.96], ["Sc", 0.3281, 0.3308, 0.9416], ["O", 0.1291, 0.8785, 0.7183], ["O", 0.0025, 0.8494, 0.9104], ["Sc", 0.6677, 0.1879, 0.6557], ["La", 0.6657, 0.6491, 0.9367], ["O", 0.3743, 0.9703, 0.6932], ["La", 0.0775, 0.4974, 0.8769], ["La", 0.5456, 0.5431, 0.7917], ["O", 0.1666, 0.3366, 0.9616], ["Sc", 0.8015, 0.151, 0.884], ["O", 0.699, 0.7114, 0.8887], ["O", 0.3261, 0.0165, 0.9116], ["O", 0.8488, 0.9008, 0.6931], ["La", 0.3951, 0.3683, 0.6622], ["O", 0.6066, 0.0012, 0.7561], ["Sc", 0.3132, 0.0713, 0.7274], ["O", 0.8287, 0.172, 0.9612], ["O", 0.3542, 0.827, 0.8492], ["O", 0.3359, 0.1712, 0.9603], ["Sc", 0.8729, 0.9035, 0.8871], ["Sc", 0.8237, 0.2652, 0.8206], ["O", 0.5091, 0.4192, 0.8419], ["O", 0.6536, 0.3197, 0.9598], ["Sc", 0.1511, 0.0047, 0.9349], ["Sc", 0.8678, 0.0528, 0.664], ["O", 0.2877, 0.2023, 0.697], ["La", 0.745, 0.5365, 0.8657], ["La", 0.9016, 0.8152, 0.7337], ["O", 0.3028, 0.6156, 0.6366], ["O", 0.1672, 0.1839, 0.9147], ["La", 0.1843, 0.0506, 0.7941], ["Sc", 0.529, 0.2525, 0.8262], ["La", 0.1718, 0.8716, 0.8631], ["Sc", 0.3323, 0.8544, 0.9285], ["O", 0.294, 0.5021, 0.8734], ["Sc", 0.5038, 0.1875, 0.9306], ["Sc", 0.5434, 0.9958, 0.7156], ["Sc", 0.357, 0.6065, 0.7247], ["Sc", 0.2152, 0.2995, 0.726], ["La", 0.4151, 0.8203, 0.6597], ["O", 0.9593, 0.3115, 0.9112], ["Sc", 0.1308, 0.44, 0.6604], ["O", 0.7579, 0.6559, 0.8204], ["O", 0.0354, 0.2996, 0.739], ["Sc", 0.0014, 0.1855, 0.9377], ["O", 0.7562, 0.3506, 0.6862], ["O", 0.9455, 0.5965, 0.7491], ["O", 0.9898, 0.0007, 0.6387], ["O", 0.9901, 0.6351, 0.8524], ["O", 0.7123, 0.328, 0.8468], ["O", 0.3316, 0.162, 0.6369], ["La", 0.8494, 0.0861, 0.7557], ["O", 0.4699, 0.3431, 0.9112], ["O", 0.8339, 0.6595, 0.6372], ["O", 0.1966, 0.3361, 0.6356], ["O", 0.7002, 0.6296, 0.7539], ["O", 0.4915, 0.9986, 0.959], ["O", 0.7183, 0.0916, 0.6911], ["O", 0.8377, 0.0301, 0.9139], ["O", 0.6023, 0.542, 0.6841], ["O", 0.7351, 0.9644, 0.8631], ["O", 0.1664, 0.8444, 0.8092], ["O", 0.1971, 0.6181, 0.7423], ["Sc", 0.6556, 0.9863, 0.9379], ["O", 0.0303, 0.5062, 0.6914], ["La", 0.7965, 0.8963, 0.8202], ["Sc", 0.0798, 0.6748, 0.7167], ["O", 0.2788, 0.4668, 0.6931], ["O", 0.8851, 0.6536, 0.6943], ["O", 0.8597, 0.1238, 0.8001], ["O", 0.3206, 0.1302, 0.8387], ["O", 0.6826, 0.3548, 0.6354], ["Sc", 0.0066, 0.45, 0.7595], ["La", 0.9487, 0.6551, 0.8021], ["La", 0.4892, 0.7425, 0.8673], ["O", 0.1668, 0.7057, 0.9074], ["O", 0.0181, 0.028, 0.9612], ["O", 0.517, 0.0244, 0.6351], ["O", 0.6656, 0.1675, 0.913], ["O", 0.8028, 0.2942, 0.7469], ["O", 0.6681, 0.823, 0.6414], ["Sc", 0.5858, 0.1788, 0.7667], ["O", 0.9848, 0.9339, 0.8519], ["Sc", 0.9986, 0.673, 0.9335], ["O", 0.4781, 0.7921, 0.7069], ["Sc", 0.869, 0.5179, 0.6603], ["Sc", 0.8293, 0.3503, 0.9365], ["Sc", 0.7489, 0.7234, 0.6676], ["O", 0.6623, 0.8349, 0.9614], ["O", 0.1713, 0.8412, 0.9586], ["O", 0.3642, 0.0326, 0.7688], ["O", 0.3687, 0.4633, 0.7492]]}, "definitions": "The barrier for holes is the channel's valence edge less the insulator's, and that for electrons is the insulator's conduction edge less the channel's. By our own rule, the glass's valence edge passes over one filled level for every 20 anions, which in oxides usually puts it 0.2 to 0.7 eV under the highest, and with nitrogen can put it further. Its conduction edge passes over up to as many empty levels that are spread over fewer than ten atoms.", "run_times": ["r²SCAN and HSE06 on the channel's crystal (4 atoms): 11 s on 16 vCPUs (Intel Xeon).", "melt, quench and vibrations of the glass with PET-MAD, 6 runs (100 atoms): 1,692 to 2,012 s each on 4 vCPUs (AMD EPYC).", "r²SCAN relaxation of the glass in the DFT code, 6 runs (100 atoms): 200 to 399 s each on 16 vCPUs (AMD EPYC, Intel Xeon).", "levels of the glass in the DFT code, once with HSE06 and twice with dielectric-dependent PBE0, 6 runs (100 atoms): 235 to 506 s each on 16 vCPUs (AMD EPYC, Intel Xeon).", "melt and quench of the insulator on the channel with PET-MAD, 10 runs (282 atoms): 1,252 to 2,584 s each on 16 vCPUs (AMD EPYC).", "r²SCAN relaxation of the stack in the DFT code, 10 runs (372 atoms): 445 to 986 s each on 16 vCPUs (Intel Xeon)."]}